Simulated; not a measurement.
{"formula": "YbNb(BO3)2", "space_group": "R-3", "property": "magnetic ground state among collinear orders", "method": {"name": "r²SCAN", "program": "dft", "known_error": "On compounds of Ce, Yb and the actinides in our tests, it told rightly whether a magnet has a net moment or is an antiferromagnet in 29 of 41, and gave moments to 30 of 43 that have no magnetic order. Its competing phases and elements may have used any of our builds. Put on one zero, their energies agreed within 0.13 meV per atom in nine of ten, but about one magnetic run in fifty ended in another state."}, "notes": ["The moments are spins alone, and a site's is that within a sphere whose radius is about 0.4 of its atom's shortest bond. That holds only a third to three quarters of a 4d or 5d ion's spin.", "The values with spin–orbit coupling rest on a further run, with no atom moved and the spins started along c. All the others leave it out.", "The polarisation is averaged over about 0.1 eV.", "r²SCAN binds trivalent Yb too weakly, by about 0.6 eV for each Yb atom beyond its usual error, and divalent YbCl₂ by 0.4, in our tests against measurement. It also puts Yb's filled 4f levels too high, which narrows the gap of a compound of divalent Yb or closes it.", "r²SCAN can give a metal moments that are too large, or that the real one lacks, and can choose the wrong order."], "caution": "Some of these results are doubtful; see the notes after them.", "values": {"magnetic_order": "ferrimagnetic", "kind_of_order_is_decided_in_this_method": false, "net_moment_μB_per_formula_unit": 1.0, "magnetisation_T": 0.11, "site_moments_μB": {"Yb": -0.41, "Nb": 0.73}, "spin_polarisation_at_fermi_level_percent": 100, "whole_band_gap_of_the_insulating_spin_eV": 1.92, "with_spin_orbit": {"sizes_of_spin_moments_μB": {"Yb": 0.33, "Nb": 0.74}, "net_spin_moment_μB_per_formula_unit": 1.11}, "without_it_on_the_same_k_points": {"sizes_of_spin_moments_μB": {"Yb": 0.41, "Nb": 0.73}, "net_spin_moment_μB_per_formula_unit": 1.0}, "list_of_orders": [{"order": "the ground state's order (spins opposed in none of the Nb–Nb pairs at 4.85 Å, none at 4.90 Å and all of the Nb–Yb pairs at 3.85 Å)", "energy_meV_per_magnetic_atom": -28}, {"order": "spins opposed in all of the Nb–Nb pairs at 4.85 Å, half at 4.90 Å and all of the Nb–Yb pairs at 3.85 Å", "energy_meV_per_magnetic_atom": -21}, {"order": "spins opposed in none of the Nb–Nb pairs at 4.85 Å, all at 4.90 Å and none of the Nb–Yb pairs at 3.85 Å", "energy_meV_per_magnetic_atom": -17.1}, {"order": "parallel spins", "energy_meV_per_magnetic_atom": 0}]}, "structure": {"cell": {"a": 4.884, "c": 16.056}, "sites": [["Yb", "3a", 0, 0, 0], ["Nb", "3b", 0, 0, 0.5], ["B", "6c", 0, 0, 0.2439], ["O", "18f", 0.0252, 0.2938, 0.2451]], "relaxed_in": "r²SCAN", "starting_structure": "a calculated one from the Alexandria database"}, "ground_state": {"method": "r²SCAN", "program": "dft", "energy_above_hull_meV_per_atom": 50}, "notes_on_the_results": {"notes": ["By their coarse meshes of k-points, the list's energies can be several meV off.", "The magnetic order is undecided, since the lowest states are too close to rank with confidence. One of them has opposed spins and no net moment, and the values are for another. Spins are opposed in all of the Nb–Yb pairs at 3.89 Å and in none of the Nb–Nb pairs at 4.88 Å.", "This is the lowest state found from 18 collinear starts. The list's distances and energies, per Yb or Nb atom, are from rougher runs with fewer k-points, on one structure close to the final one. The lowest of them had no final run. Some spins of a parallel start turned over by themselves, so there is no relaxed parallel state to compare with. The list leaves out further states, from −15.8 up.", "The state that parallel spins led to gains 24 meV per Yb or Nb atom on leaving the crystal's symmetry, under which the electrons share a degenerate level's orbitals equally. That comes from filling some of those orbitals rather than others, together with the distortion, and mostly from the filling if the atoms hardly move.", "A distortion to a lower symmetry strains the crystal by up to 1.2% and shifts atoms by up to 0.01 Å, which is averaged out in the structure that is given. Before that averaging, Nb has 6 O (2 at 2.08, 2 at 2.11 and 2 at 2.12 Å).", "It is a half-metal, with its gap in the minority spin.", "With an open 4f shell on Yb, the crystal may really have a gap: in our tests r²SCAN left none in NaYbS₂, to which HSE06 gave 2.2 eV."]}}